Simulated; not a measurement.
{"formula": "Co5Ni2Pt", "space_group": "Pmmn", "property": "orbital make-up of the electronic states", "method": {"name": "r²SCAN, with Löwdin's projections of the states", "program": "our DFT code", "known_error": "In our tests on 61 crystals, our DFT code and VASP agreed within 0.05 eV on a centre and 1 point on a share nine times in ten, but another choice of orbitals often changes a share by 10 to 60% of itself, and typically moves a centre by 0.1 eV, or by 0.3 for an early metal's d and 0.7 for a metal's p."}, "notes": ["Our DFT code projects the states on free atoms' orbitals, made orthogonal by Löwdin's method, and our own script averages over energy, so counts and shares are approximate.", "A shell's centre is the mean energy of the middle 80% of its filled states, over all its element's atoms, and its marks are the means around their 10% and 90% points. Its count includes its share of the bonds, so a formally empty shell has one too.", "Energies are from the Fermi level, and states are counted down to −12 eV. A shell may have gaps between its marks, so its centre is a mean and needn't be a level. Weight in a distant band can pull a mark far out, and the centre too.", "Densities of states are of both spins, and are converged to about 5%, except beside narrow peaks and in dips. Those at the Fermi level are averaged over about 0.1 eV, so beside a steep edge they take in its tail.", "The rest of the states lies in shells that aren't named, such as most elements' outer s, or in no orbital, as between the atoms. Most metals' empty p shells aren't projected on, so their neighbours' counts and shares take in part of that weight.", "These states are calculated without spin–orbit coupling, which would split Pt 5d.", "The remaining notes are on the crystal's structure and ground state.", "r²SCAN puts the magnetic metals Cr, Fe and Co too low in energy beside many of their compounds, so one that has been made can seem unstable, most of all where that element is among its competing phases.", "r²SCAN can give a metal moments that are too large, or that the real one lacks, and can choose the wrong order."], "values": {"filled_shells": {"Co 3d": {"electrons_per_atom": 7.7, "centre_eV": -2.81, "lower_mark_eV": -5.0, "upper_mark_eV": -0.9}, "Ni 3d": {"electrons_per_atom": 8.8, "centre_eV": -2.33, "lower_mark_eV": -4.5, "upper_mark_eV": -0.9}, "Pt 5d": {"electrons_per_atom": 9.0, "centre_eV": -4.39, "lower_mark_eV": -6.1, "upper_mark_eV": -1.3}}, "states_at_the_fermi_level_per_eV_per_atom": 0.65, "mean_states_per_eV_per_atom_in_ranges_from_the_fermi_level": {"−1.5 to 0 eV": 1.3, "−0.3 to 0 eV": 0.66, "0 to 0.3 eV": 0.65, "0 to 1.5 eV": 1.03}, "shares_at_the_fermi_level_percent": {"Co 3d": 57, "Ni 3d": 21, "Pt 5d": 7, "the rest": 15}, "states_at_the_fermi_level_per_eV_per_atom_of_its_element": {"Co 3d": 0.59, "Ni 3d": 0.54, "Pt 5d": 0.39}}, "structure": {"origin_choice": 2, "cell": {"a": 4.057, "b": 10.174, "c": 4.381}, "sites": [["Co", "2a", 0.25, 0.25, 0.1872], ["Co", "4e", 0.25, 0.005, 0.168], ["Co", "4e", 0.25, 0.618, 0.6646], ["Ni", "4e", 0.25, 0.1218, 0.6684], ["Pt", "2b", 0.25, 0.75, 0.1651]], "relaxed_in": "r²SCAN", "starting_structure": "a calculated one from the Alexandria database"}, "ground_state": {"method": "r²SCAN", "program": "our DFT code", "energy_above_hull_meV_per_atom": 32, "magnetic_order": "ferromagnetic"}, "notes_on_the_results": {"notes": ["Within 1.5 eV of the Fermi level the density of states, per eV and atom and averaged over about 0.1 eV, is highest (2.56) at −1.45 eV. Within 1.5 eV of the Fermi level it is lowest (0.36) at the upper end of that range."]}, "run_times": {"this_property": ["Our DFT code, r²SCAN single point with density of states (16 atoms, 288 k-points, 1,680-point k-mesh for the density of states, spin-polarised): 91 s on 16 vCPUs (AMD EPYC)."]}}